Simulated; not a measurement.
{"formula": "RbTl2InBr4", "space_group": "P2/m", "property": "orbital make-up of the electronic states", "method": {"name": "r²SCAN+rVV10, with Löwdin's projections of the states", "program": "our DFT code", "known_error": "In our tests on 61 crystals, our DFT code and VASP agreed within 0.05 eV on a centre and 1 point on a share nine times in ten, but another choice of orbitals often changes a share by 10 to 60% of itself, and typically moves a centre by 0.1 eV, or by 0.3 for an early metal's d and 0.7 for a metal's p."}, "notes": ["Our DFT code projects the states on free atoms' orbitals, made orthogonal by Löwdin's method, and our own script averages over energy, so counts and shares are approximate.", "A shell's centre is the mean energy of the middle 80% of its filled states, over all its element's atoms, and its marks are the means around their 10% and 90% points. Its count includes its share of the bonds, so a formally empty shell has one too.", "Energies are from the valence-band top, and states are counted down to −17 eV. A shell may have gaps between its marks, so its centre is a mean and needn't be a level. Weight in a distant band can pull a mark far out, and the centre too.", "The shares of the highest filled and the lowest empty state are means over any states that are degenerate with them. Those within 0.3 eV can differ, since a flatter band nearby can outweigh that state.", "The rest of the states lies in shells that aren't named, such as most elements' outer s, or in no orbital, as between the atoms. Most metals' empty p shells aren't projected on, so their neighbours' counts and shares take in part of that weight.", "These states are calculated without spin–orbit coupling, which would split Br 4p, In 5p, Rb 4p and Tl 6p.", "The remaining notes are on the crystal's structure and ground state.", "Without spin–orbit coupling, the gap in r²SCAN+rVV10 of a halide of Tl or Pb is typically about 10% too narrow.", "With spin–orbit coupling a gap in r²SCAN+rVV10 is usually too narrow, so it needn't be nearer the real one than the gap without."], "structure": {"cell": {"a": 8.142, "b": 4.704, "c": 8.143, "beta": 109.45}, "sites": [["Rb", "1a", 0, 0, 0], ["Tl", "1f", 0, 0.5, 0.5], ["Tl", "1g", 0.5, 0, 0.5], ["In", "1e", 0.5, 0.5, 0], ["Br", "2m", 0.2532, 0, 0.7496], ["Br", "2n", 0.2549, 0.5, 0.2533]], "relaxed_in": "r²SCAN+rVV10", "starting_structure": "a calculated one from the Alexandria database"}, "values": {"filled_shells": {"Rb 4p": {"electrons_per_atom": 6.0, "centre_eV": -10.5, "lower_mark_eV": -10.5, "upper_mark_eV": -10.5}, "Tl 6s": {"electrons_per_atom": 2.0, "centre_eV": -4.36, "lower_mark_eV": -5.4, "upper_mark_eV": -1.2}, "Tl 6p": {"electrons_per_atom": 0.8, "centre_eV": null, "lower_mark_eV": null, "upper_mark_eV": -2.0}, "In 5s": {"electrons_per_atom": 1.9, "centre_eV": -2.74, "lower_mark_eV": -4.5, "upper_mark_eV": -0.5}, "In 5p": {"electrons_per_atom": 0.8, "centre_eV": null, "lower_mark_eV": null, "upper_mark_eV": -1.9}, "Br 4p": {"electrons_per_atom": 5.5, "centre_eV": -2.46, "lower_mark_eV": -3.9, "upper_mark_eV": -1.4}}, "shares_within_0.3_eV_of_the_valence_band_top_percent": {"Br 4p": 52, "In 5s": 33, "Tl 6s": 11, "Tl 6p": 2, "In 5p": 1, "the rest": 1}, "shares_within_0.3_eV_of_the_conduction_band_bottom_percent": {"Tl 6p": 45, "In 5p": 38, "Br 4p": 3, "the rest": 13}, "shares_of_the_highest_filled_state_percent": {"Br 4p": 54, "In 5s": 33, "Tl 6s": 12, "the rest": 1}, "shares_of_the_lowest_empty_state_percent": {"Tl 6p": 45, "In 5p": 40, "Br 4p": 1, "the rest": 14}}, "ground_state": {"method": "r²SCAN+rVV10", "program": "our DFT code", "energy_above_hull_meV_per_atom": 45, "magnetic_order": "none"}, "notes_on_the_results": {"notes": ["Part of Tl 6p lies far down, among the s bands, which pull its lower mark down to −14.7 eV, and can pull its centre too, which comes out at −4.55 eV, so neither is given as a value.", "Part of In 5p lies far down, among the s bands, which pull its lower mark down to −14.7 eV, and can pull its centre too, which comes out at −4.29 eV, so neither is given as a value.", "The highest energy at which Rb 4p holds most of the states is −10.43 eV, and the next band begins 4.85 eV above that."]}, "run_times": {"this_property": ["Our DFT code, r²SCAN+rVV10 single point with density of states (8 atoms, 96 k-points, 768-point k-mesh for the density of states): 15 s on 16 vCPUs (AMD EPYC)."]}}